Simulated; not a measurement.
{"formula": "K4Zr5O12", "space_group": "P-3m1", "property": "dielectric response", "method": {"name": "r²SCAN perturbation theory, at 0 K", "program": "dft", "known_error": "In our tests against measurements, in r²SCAN, electronic permittivities under 5, in transition metals' compounds, were typically 10% off (4 crystals)."}, "notes": ["The indices and the reflectance, at normal incidence, hold well below the gap and above the vibrations, and the polarisability is by Clausius and Mossotti's relation. A single permittivity is a mean over directions, and the single index and the reflectance follow from the mean electronic permittivity. The principal indices are listed lowest first, and the birefringence is their spread.", "Tensors have x along a and y in the plane of a and b, and a Born tensor is that of the atom at its site's listed position, with a row for each direction of the field. An element's sites are numbered in the structure's order.", "The listed frequencies are harmonic, at Γ and transverse, with each degenerate set given once, and a negative one is imaginary. Stability away from Γ wasn't calculated.", "The remaining notes are on the crystal's structure and ground state.", "The gap in r²SCAN is typically 20 to 30% too narrow, by our tests."], "caution": "Some of these results are doubtful; see the notes after them.", "structure": {"cell": {"a": 5.829, "c": 10.462}, "sites": [["K", "2c", 0, 0, 0.3213], ["K", "2d", "1/3", "2/3", 0.1127], ["Zr", "1a", 0, 0, 0], ["Zr", "2d", "1/3", "2/3", 0.4759], ["Zr", "2d", "1/3", "2/3", 0.7836], ["O", "6i", 0.165, 0.835, 0.8785], ["O", "6i", 0.4905, 0.5095, 0.6226]], "relaxed_in": "r²SCAN", "starting_structure": "a measured one from the Crystallography Open Database"}, "values": {"static_permittivity": null, "electronic_permittivity": 3.83, "ionic_permittivity": null, "refractive_index": 1.96, "principal_refractive_indices": [1.936, 1.968, 1.968], "birefringence": 0.032, "reflectance_below_the_gap": 0.105, "electronic_polarisability_Å3_per_formula_unit": 35.7, "static_permittivity_tensor": null, "electronic_permittivity_tensor": [[3.87, 0, 0], [0, 3.87, 0], [0, 0, 3.75]], "born_charges_e": [{"site": "K1", "mean": 1.16, "tensor": [[1.2, 0, 0], [0, 1.2, 0], [0, 0, 1.09]]}, {"site": "K2", "mean": 1.16, "tensor": [[1.17, 0, 0], [0, 1.17, 0], [0, 0, 1.15]]}, {"site": "Zr1", "mean": 6.42, "tensor": [[6.41, 0, 0], [0, 6.41, 0], [0, 0, 6.44]]}, {"site": "Zr2", "mean": 4.42, "tensor": [[4.66, 0, 0], [0, 4.66, 0], [0, 0, 3.94]]}, {"site": "Zr3", "mean": 5.37, "tensor": [[5.31, 0, 0], [0, 5.31, 0], [0, 0, 5.49]]}, {"site": "O1", "mean": -2.68, "tensor": [[-3.47, 1.19, 1.49], [1.19, -2.1, -0.86], [1.26, -0.73, -2.48]]}, {"site": "O2", "mean": -2.42, "tensor": [[-3.01, 1.08, 0.61], [1.08, -1.77, -0.35], [0.49, -0.28, -2.49]]}], "infrared_active_frequencies_cm-1": [92, 118, 141, 158, 163, 203, 210, 268, 271, 297, 322, 338, 362, 457, 495, 565, 674, 812], "permittivity_that_each_adds": null, "other_optical_frequencies_cm-1": [-39, 96, 104, 113, 131, 146, 166, 166, 175, 182, 184, 247, 250, 299, 343, 401, 420, 468, 543, 595, 684, 881], "highest_polar_longitudinal_frequency_cm-1": 848}, "ground_state": {"method": "r²SCAN", "program": "dft", "energy_above_hull_meV_per_atom": 0, "magnetic_order": "none"}, "notes_on_the_results": {"notes": ["The static permittivity is too unsure to count as a result. A vibration at Γ is imaginary, at 39i cm⁻¹, so in r²SCAN the crystal would distort, unless zero-point motion or heat holds it. The ions' response holds only at a minimum. Moving the atoms along the vibration at 39i cm⁻¹ would lower the space group to P-3. As calculated, the static permittivity would be 19.7 in the plane of a and b and 15.3 along c, with a mean of 18.2.", "The lowest optical vibration's kinetic energy is 100% O, and the highest one's 97% O.", "By site, the lowest vibration's kinetic energy is 78% O2 and 22% O1.", "The structure's symmetry forbids piezoelectricity."]}, "run_times": {"this_property": ["r²SCAN DFPT Γ-point phonons, permittivity and Born charges with their ground state (21 atoms, 36 k-points, further k-points of its own for the field's response): 5 s on one H100 GPU."]}}